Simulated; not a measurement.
{"material": "amorphous Ge₂₁Se₇₉", "family": "selector and phase-change alloys", "design": {"base": "Se", "second": "Ge", "second_percent": 21, "third": null, "third_percent": 0, "fourth": null, "fourth_percent": 0}, "nominal_atomic_percent": {"Ge": 21.0, "Se": 79.0}, "method": "One cell of this glass, which learned potentials quenched from the melt and DFT then relaxed. One cell's values scatter about the glass's. The melts were cooled under a load, which was chosen to bring six trial glasses near their measured densities. So fast a quench leaves more disorder than a real glass has, and the composition may really crystallise or unmix. VASP then calculated the cells in r²SCAN+rVV10 at one k-point, without spin. A cell counts as relaxed if no force is over 0.15 eV/Å. A learned potential proposes how the ions follow a strain or a field, and directions in which it slides are pinned. That can leave one cell's modulus a fifth too high. The moduli are Voigt's averages, an upper bound. Neighbours are counted within 0.4 Å of the sum of their covalent radii but not across four-membered rings, and their means are over the atoms. The mean bond length averages each kind of bond's median. The formation energy is from the elements' crystals and molecules, whose runs had their own cutoff and k-meshes, with no correction. The electrons' responses are plain r²SCAN's. The spectrum is of independent electrons on a finer mesh, with the empty bands raised by HSE06's shift. Tauc's line is fitted where α is 100,000 to 400,000 per cm. The index is at 1550 nm, from that spectrum alone. The index leaves out the defects' absorption, below the Tauc gap or under 0.25 eV in r²SCAN. A nearly gapless cell's index can be a fifth from the others'.", "check_against_measurements": {"summary": "Against measurements on chalcogenide films and glasses, this method's mean error, and its root-mean-square error in a change, were: density 3% low and 4% (32 cases, and 1 with no value); Young's modulus 14% low and 20% (32 cases); index 7% high and 11% (18 cases); dielectric constant κ 4% high and 24% (8 cases, and 2 with no value); Tauc gap 22% low and 29% (27 cases). Over amorphous materials of all sorts, they were 1% high and 2% for 50 bond lengths, and 1% high and 13% for 53 coordination numbers. Between like materials the Tauc gap did no better than predicting no change. There were too few cases to judge dielectric constant κ. No formation energy or thermal conductivity was compared.", "properties": {"density": {"bar": "met", "least_change_taken_as_resolved": "10%"}, "Young's modulus": {"bar": "missed, with an error in a change of 20%, against a bar of 13% and 44% for predicting no change", "least_change_taken_as_resolved": "22%"}, "refractive index": {"bar": "missed, with an error in a change of 11%, against a bar of 3.5% and 22% for predicting no change", "least_change_taken_as_resolved": "13%"}, "mean bond length": {"bar": "missed, with an error in a change of 2.7% among films, against a bar of 2% and 22% for predicting no change", "least_change_taken_as_resolved": "4%"}, "mean coordination number": {"bar": "missed, with an error in a change of 13% (15% among films), against a bar of 10% and 69% for predicting no change", "least_change_taken_as_resolved": "17%"}}, "failed": {"Tauc gap, between like materials": "an error in a change of 29%, against a bar of 9% and 24% for predicting no change"}}, "atoms_in_the_cell": {"Ge": 21, "Se": 79}, "density_g_per_cm3": 4.188, "youngs_modulus_gpa": 12.927, "mean_coordination": 2.42, "mean_bond_length_angstrom": 2.376, "formation_energy_ev_per_atom": -0.094, "bulk_modulus_gpa": 10.021, "shear_modulus_gpa": 5.03, "failures": [], "structure_from_the_learned_potential": {"cubic_cell_side_angstrom": 14.559, "positions_angstrom": {"Ge": [[14.175, 3.513, 2.116], [4.225, 4.333, 11.746], [3.891, 1.621, 9.126], [11.513, 10.583, 12.228], [6.023, 2.328, 14.356], [1.886, 9.208, 7.871], [11.593, 6.972, 7.26], [10.897, 3.443, 11.748], [12.786, 14.11, 5.338], [13.684, 11.45, 2.097], [3.908, 7.238, 1.829], [11.806, 14.345, 8.155], [5.467, 9.292, 3.4], [4.623, 10.354, 9.884], [7.342, 12.246, 3.059], [9.531, 12.677, 5.933], [12.63, 3.863, 9.21], [7.237, 1.277, 3.054], [9.428, 7.896, 11.281], [5.286, 12.854, 11.371], [8.768, 9.409, 4.681]], "Se": [[1.14, 5.583, 13.285], [6.097, 5.311, 10.658], [6.756, 3.275, 8.296], [3.677, 1.433, 2.242], [5.162, 11.491, 2.543], [5.229, 10.609, 12.165], [12.964, 10.81, 4.278], [7.446, 1.58, 12.542], [5.909, 7.37, 11.879], [9.315, 5.879, 10.027], [10.63, 2.632, 9.485], [9.667, 11.374, 10.974], [7.253, 12.925, 5.338], [6.035, 1.022, 8.286], [12.654, 5.051, 11.245], [1.146, 3.144, 7.437], [12.165, 10.081, 0.903], [2.365, 5.747, 11.303], [14.53, 14.432, 3.71], [6.375, 4.154, 6.153], [12.221, 1.521, 6.548], [13.353, 13.786, 1.769], [14.47, 3.556, 13.153], [12.679, 4.863, 7.081], [4.836, 4.378, 14.059], [3.12, 8.34, 14.399], [3.753, 2.011, 11.461], [10.993, 3.936, 0.819], [1.775, 0.937, 6.468], [7.868, 7.788, 13.069], [0.395, 7.417, 8.294], [11.676, 6.057, 1.499], [11.993, 2.724, 2.631], [6.561, 9.153, 5.484], [5.104, 0.704, 3.987], [11.811, 7.405, 4.91], [0.981, 3.242, 4.084], [5.765, 12.311, 9.085], [0.146, 2.586, 9.467], [0.967, 8.896, 0.467], [11.106, 11.779, 14.236], [8.814, 1.72, 4.786], [0.816, 2.337, 0.419], [6.251, 7.678, 1.831], [10.071, 10.402, 6.388], [13.82, 10.74, 11.636], [12.844, 8.418, 8.696], [11.404, 8.236, 12.546], [9.283, 6.904, 7.804], [10.874, 13.428, 4.096], [14.429, 12.666, 12.941], [1.411, 10.972, 1.576], [10.976, 14.416, 11.787], [8.476, 4.002, 5.135], [11.705, 1.637, 13.129], [9.108, 4.521, 12.662], [9.495, 13.801, 8.022], [4.572, 0.474, 0.324], [8.894, 10.521, 2.595], [7.211, 3.181, 1.673], [2.268, 10.66, 9.685], [8.09, 14.044, 1.723], [9.577, 7.205, 4.249], [2.251, 14.502, 8.505], [3.84, 8.06, 7.157], [12.76, 14.104, 10.305], [0.055, 9.266, 4.773], [13.212, 12.689, 7.166], [3.007, 13.55, 11.491], [1.453, 10.663, 6.051], [14.038, 5.843, 1.533], [3.387, 3.72, 8.023], [3.268, 4.981, 2.168], [6.991, 13.816, 12.755], [2.062, 12.36, 13.467], [2.077, 5.299, 4.24], [3.261, 8.488, 3.734], [5.15, 8.158, 9.132], [9.355, 9.521, 9.54]]}}, "structure_relaxed_by_dft": {"cubic_cell_side_angstrom": 14.547, "positions_angstrom": {"Ge": [[14.149, 3.496, 2.171], [4.144, 4.381, 11.758], [3.875, 1.694, 9.131], [11.532, 10.491, 12.273], [5.935, 2.286, 14.315], [1.861, 9.166, 7.82], [11.505, 7.002, 7.224], [10.923, 3.401, 11.756], [12.84, 14.084, 5.286], [13.692, 11.393, 2.108], [3.952, 7.206, 1.892], [11.88, 14.348, 8.139], [5.466, 9.321, 3.466], [4.605, 10.33, 9.813], [7.346, 12.286, 3.071], [9.581, 12.692, 5.938], [12.598, 3.886, 9.143], [7.236, 1.289, 3.025], [9.392, 7.863, 11.277], [5.271, 12.817, 11.334], [8.761, 9.443, 4.69]], "Se": [[1.117, 5.599, 13.347], [6.045, 5.283, 10.664], [6.871, 3.237, 8.27], [3.674, 1.463, 2.238], [5.153, 11.525, 2.61], [5.224, 10.557, 12.107], [12.96, 10.808, 4.302], [7.371, 1.546, 12.499], [5.892, 7.374, 11.85], [9.297, 5.856, 10.01], [10.682, 2.543, 9.501], [9.651, 11.338, 11.104], [7.302, 12.989, 5.347], [5.998, 1.047, 8.258], [12.681, 5.012, 11.207], [1.169, 3.28, 7.409], [12.263, 9.903, 0.929], [2.312, 5.823, 11.338], [0.0, 14.368, 3.608], [6.342, 4.141, 6.172], [12.308, 1.521, 6.5], [13.308, 13.721, 1.71], [14.47, 3.542, 13.176], [12.561, 4.869, 7.008], [4.754, 4.357, 14.063], [3.175, 8.278, 14.417], [3.645, 2.059, 11.458], [10.986, 3.89, 0.85], [1.834, 1.031, 6.445], [7.836, 7.748, 13.081], [0.341, 7.382, 8.214], [11.658, 6.025, 1.463], [11.961, 2.726, 2.709], [6.565, 9.23, 5.556], [5.116, 0.644, 3.936], [11.764, 7.433, 4.869], [1.006, 3.206, 4.115], [5.73, 12.322, 9.029], [0.228, 2.826, 9.492], [1.024, 8.864, 0.475], [11.118, 11.6, 14.34], [8.831, 1.793, 4.726], [0.81, 2.331, 0.481], [6.298, 7.694, 1.924], [10.089, 10.403, 6.395], [13.819, 10.663, 11.625], [12.789, 8.396, 8.684], [11.397, 8.145, 12.538], [9.214, 6.948, 7.763], [10.892, 13.441, 4.072], [14.391, 12.639, 12.888], [1.45, 10.957, 1.595], [10.999, 14.37, 11.751], [8.398, 4.066, 5.032], [11.699, 1.584, 13.146], [9.119, 4.53, 12.578], [9.563, 13.804, 8.033], [4.459, 0.465, 0.276], [8.883, 10.546, 2.598], [7.138, 3.171, 1.627], [2.247, 10.663, 9.594], [8.087, 14.047, 1.685], [9.538, 7.238, 4.199], [2.213, 0.043, 8.492], [3.825, 8.024, 7.114], [12.818, 14.106, 10.301], [0.053, 9.214, 4.72], [13.254, 12.666, 7.144], [3.007, 13.529, 11.487], [1.45, 10.616, 5.992], [14.027, 5.814, 1.556], [3.386, 3.819, 8.051], [3.345, 4.951, 2.287], [7.002, 13.765, 12.681], [2.022, 12.409, 13.517], [2.09, 5.274, 4.325], [3.241, 8.514, 3.731], [5.109, 8.115, 9.109], [9.311, 9.543, 9.591]]}}, "run_times": ["melt and quench on a learned NEP in LAMMPS, and an anneal on PET-MAD-S 1.6, 6 runs (100 atoms): 688 to 731 s each on 4 vCPUs (Intel Xeon).", "r²SCAN+rVV10 relaxation in VASP, 6 runs (100 atoms): 278 to 5,595 s each on 16 vCPUs (AMD EPYC, Intel Xeon).", "r²SCAN response to a field in VASP, 3 runs (100 atoms): 1,172 to 1,188 s each on 16 vCPUs (Intel Xeon).", "r²SCAN+rVV10 force constants in VASP, 3 runs (100 atoms): 581 to 708 s each on 16 vCPUs (AMD EPYC, Intel Xeon).", "r²SCAN+rVV10 elastic constants in VASP, 6 runs (100 atoms): 729 to 1,502 s each on 16 vCPUs (AMD EPYC, Intel Xeon).", "HSE06 levels in VASP, 4 runs (100 atoms): 153 to 1,370 s each on 16 vCPUs (AMD EPYC, Intel Xeon).", "r²SCAN optical spectrum in VASP, 4 runs (100 atoms): 365 to 964 s each on 16 vCPUs (AMD EPYC, Intel Xeon).", "r²SCAN response to a field in VASP, with no result: 179 s on 16 vCPUs (AMD EPYC)."]}